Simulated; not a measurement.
{"formula": "C7H4O2ClF", "space_group": "P-1", "property": "relaxed structure and formation energy", "method": {"name": "r²SCAN+rVV10", "program": "dft", "known_error": "On molecular and organic crystals with hydrogen in our tests, none with a Hubbard U, it put 14 formation energies 0.1 eV per atom below their measured enthalpies, and made volumes 5% too small, on average. Its competing phases and elements may have used any of our builds. Put on one zero, their energies agreed within 0.13 meV per atom in nine of ten, but about one magnetic run in fifty ended in another state."}, "notes": ["A learned potential took the relaxation's first steps, and DFT finished it. No distortion of lower symmetry was looked for, except any that an order of spins or orbitals brings, so the crystal may be unstable against one.", "The hull is built from a list of measured and predicted phases of these elements, in the same method. Most of those were relaxed by a learned potential and then loosely by DFT, which in a few left the potential's cell as it was.", "The formation energy leaves out zero-point energy, which matters with so much hydrogen.", "The cohesive energy is relative to free atoms, and not to free molecules.", "An organic compound can lie far above the hull and still keep, since its bonds change only over high barriers.", "A label such as C1 counts that element's sites, in the structure's order.", "The formation energy is relative to graphite, H₂ molecules, O₂ molecules, Cl₂ molecules and F₂ molecules.", "Our list of phases has no other structure of this formula, so none was compared.", "In a crystal of molecules, the gap in r²SCAN+rVV10 was typically 35 to 45% narrower than by G₀W₀ in our tests."], "structure": {"cell": {"a": 3.646, "b": 7.672, "c": 11.869, "alpha": 77.06, "beta": 86.29, "gamma": 77.33}, "sites": [["C", "2i", 0.0058, 0.0685, 0.2301], ["C", "2i", 0.0338, 0.3009, 0.7023], ["C", "2i", 0.1245, 0.7629, 0.1891], ["C", "2i", 0.1402, 0.0027, 0.6633], ["C", "2i", 0.1389, 0.9489, 0.1581], ["C", "2i", 0.1625, 0.1842, 0.6276], ["C", "2i", 0.2793, 0.6454, 0.107], ["H", "2i", 0.0162, 0.2121, 0.2056], ["H", "2i", 0.2821, 0.2335, 0.5439], ["H", "2i", 0.2591, 0, 0.0748], ["H", "2i", 0.4347, 0.3618, 0.0338], ["O", "2i", 0.2453, 0.4859, 0.1188], ["O", "2i", 0.4605, 0.727, 0.018], ["Cl", "2i", 0.0866, 0.5233, 0.6534], ["F", "2i", 0.2707, 0.8909, 0.5907]], "relaxed_in": "r²SCAN+rVV10", "before_relaxation": {"source": "a measured one from the Crystallography Open Database", "space_group": "P-1", "cell": {"a": 3.732, "b": 7.731, "c": 12.099, "alpha": 77.09, "beta": 85.07, "gamma": 76.46}, "sites": [["C", "2i", 0.0107, 0.0693, 0.2313], ["C", "2i", 0.0262, 0.2984, 0.7026], ["C", "2i", 0.1316, 0.7644, 0.1903], ["C", "2i", 0.1368, 0.0005, 0.6636], ["C", "2i", 0.1458, 0.9494, 0.1596], ["C", "2i", 0.158, 0.1813, 0.6286], ["C", "2i", 0.2854, 0.6462, 0.1084], ["H", "2i", 0.0183, 0.2111, 0.2062], ["H", "2i", 0.2605, 0.2313, 0.5444], ["H", "2i", 0.2643, 0.0016, 0.0783], ["H", "2i", 0.4253, 0.3541, 0.0296], ["O", "2i", 0.2514, 0.4891, 0.1193], ["O", "2i", 0.4651, 0.7269, 0.0205], ["Cl", "2i", 0.0744, 0.5196, 0.6545], ["F", "2i", 0.2679, 0.8882, 0.5919]]}}, "values": {"formation_energy_eV_per_atom": -0.454, "energy_above_hull_meV_per_atom": 231, "cohesive_energy_eV_per_atom": 5.2, "band_gap_eV": 3.53, "gap_is_direct": false, "least_direct_gap_eV": 3.71, "density_g_per_cm3": 1.84, "volume_Å3_per_atom": 10.52, "magnetic_order": "none", "dimensions_of_bonding": 0, "is_polar": false, "nearest_neighbours_Å": {"H–O": 1.01, "C–H": 1.08, "C–O": 1.23, "C–F": 1.34, "C–C": 1.38, "C–Cl": 1.72}, "neighbours": {"C1, C5 and C6": "1 H at 1.08 Å and 2 C at 1.38 to 1.40 Å (C–C–C 117 to 122°)", "C2": "2 C at 1.39 and 1.41 Å (121° apart) and 1 Cl at 1.72 Å", "C3": "3 C (1 at 1.40, 1 at 1.41 and 1 at 1.48 Å)", "C4": "1 F at 1.34 Å and 2 C at 1.38 Å", "C7": "2 O at 1.23 and 1.32 Å (122° apart) and 1 C at 1.48 Å", "H1, H2 and H3": "1 C at 1.08 Å", "H4": "1 O at 1.01 Å, facing 1 O at 1.57 Å (O–H···O 174°)", "O1": "1 C at 1.23 Å", "O2": "1 H at 1.01 Å and 1 C at 1.32 Å", "Cl": "1 C at 1.72 Å", "F": "1 C at 1.34 Å"}, "lowest_mixture_of_other_formulas": [{"formula": "C", "share_of_atoms": 0.433}, {"formula": "(H3O)Cl", "space_group": "R3m", "share_of_atoms": 0.333, "formation_energy_eV_per_atom": -0.969, "structure_is_from": "the Materials Project"}, {"formula": "HF", "space_group": "Cmc2_1", "share_of_atoms": 0.133, "formation_energy_eV_per_atom": -1.678, "structure_is_from": "our own calculations"}, {"formula": "CO2", "space_group": "Pa-3", "share_of_atoms": 0.1, "formation_energy_eV_per_atom": -1.384, "structure_is_from": "the Materials Project"}], "energy_above_that_mixture_meV_per_atom": 231}, "measured": ["Measured at 100 K: a = 3.732 Å, b = 7.731 Å, c = 12.099 Å, α = 77.09°, β = 85.07° and γ = 76.46° (Crystal Growth & Design, 2011; COD 4500479). The relaxed volume is 4.5% smaller. In the measured cell, the relaxed fractional coordinates put every atom within 0.10 Å of its measured place.", "Measured: volume 11.02 Å³/atom (100 K, diffraction)."], "notes_on_the_results": {"notes": ["The strongest bonds, judged by their lengths, form separate C₇H₄O₂ClF groups, and the shortest contact between those is H–O at 1.57 Å. Between atoms other than H it is O–O at 2.58 Å.", "No moments survive from a start with parallel spins.", "The band gap is indirect, from the zone-boundary point k = (0, 0.5, 0.5) to the zone-boundary point k = (0.5, 0, 0.5). The least direct gap lies at the zone-boundary point k = (0, 0.5, 0.5). Here k is in the reciprocal axes of the conventional cell."]}, "run_times": {"relaxation_and_ground_state": ["The learned potential PET-MAD, first guess at the structure, which DFT may not use (30 atoms): 15 s on 4 vCPUs (AMD EPYC).", "r²SCAN+rVV10 single point (30 atoms, 30 k-points, spin-polarised): 10 s on 16 vCPUs (AMD EPYC).", "r²SCAN+rVV10 relaxation, 3 runs (30 atoms): from 9 s (36 k-points, 2 steps) to 26 s (30 k-points, 14 steps) on 16 vCPUs (AMD EPYC), summing to 52 s.", "r²SCAN+rVV10 single point with band energies, 3 runs (30 atoms, 36 k-points): from 7 s (bands at 15 k-points) to 12 s (bands at 149 k-points) on 16 vCPUs (AMD EPYC), summing to 27 s.", "Together these used 25 vCPU-minutes."]}}